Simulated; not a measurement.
{"formula": "CsRb2PaO4", "space_group": "C2/m", "property": "relaxed structure and formation energy", "method": {"name": "r²SCAN", "program": "dft", "known_error": "On compounds of Pa to Cm in our tests, with or without rVV10, it missed over 50 measured formation enthalpies by 0.07 to 0.08 eV per atom and 147 volumes by 2.2% on average. Its competing phases and elements may have used any of our builds. Put on one zero, their energies agreed within 0.13 meV per atom in nine of ten, but about one magnetic run in fifty ended in another state."}, "notes": ["A learned potential took the relaxation's first steps, and DFT finished it. No distortion of lower symmetry was looked for, except any that an order of spins or orbitals brings, so the crystal may be unstable against one.", "The values with spin–orbit coupling rest on a further run, with no atom moved. All the others leave it out. With Pa to Cm we haven't tested the coupling's effect on the formation energy against measurement, and it can differ much between functionals and between programs.", "The hull is built from a list of measured and predicted phases of these elements, in the same method. Most of those were relaxed by a learned potential and then loosely by DFT, which in a few left the potential's cell as it was.", "In our tests the cohesive energies of Th to Cm missed by up to 1 eV per atom.", "A label such as O1 counts that element's sites, in the structure's order.", "The formation energy is relative to bcc Cs, bcc Rb, tetragonal Pa and O₂ molecules.", "Our list of phases has no other structure of this formula, so none was compared.", "Few compounds of Pa have been made, so a missing competing phase is likelier than usual.", "Protactinium has no stable isotope, so this crystal is radioactive.", "Where empty 5f levels set the gap, that in r²SCAN can be far narrower than a hybrid functional's, and we haven't tested it against measurement.", "With spin–orbit coupling a gap in r²SCAN is usually too narrow, so it needn't be nearer the real one than the gap without."], "structure": {"cell": {"a": 12.967, "b": 3.673, "c": 7.296, "beta": 101.66}, "sites": [["Cs", "2a", 0, 0, 0], ["Rb", "4i", 0.2541, 0, 0.7364], ["Pa", "2d", 0, 0.5, 0.5], ["O", "4i", 0.0902, 0, 0.4178], ["O", "4i", 0.4009, 0, 0.2423]], "relaxed_in": "r²SCAN", "before_relaxation": {"source": "a calculated one from the Alexandria database", "space_group": "C2/m", "cell": {"a": 13.168, "b": 3.704, "c": 7.392, "beta": 100.44}, "sites": [["Cs", "2a", 0, 0, 0], ["Rb", "4i", 0.2492, 0, 0.7303], ["Pa", "2d", 0, 0.5, 0.5], ["O", "4i", 0.089, 0, 0.4166], ["O", "4i", 0.403, 0, 0.2467]]}}, "values": {"formation_energy_eV_per_atom": -2.596, "energy_above_hull_meV_per_atom": 3, "cohesive_energy_eV_per_atom": 5.09, "band_gap_eV": 3.34, "gap_is_direct": false, "least_direct_gap_eV": 3.37, "density_g_per_cm3": 5.85, "volume_Å3_per_atom": 21.27, "magnetic_order": "none", "formation_energy_with_spin_orbit_eV_per_atom": -2.608, "band_gap_with_spin_orbit_eV": 3.2, "least_direct_gap_with_spin_orbit_eV": 3.24, "dimensions_of_bonding": 3, "is_polar": false, "nearest_neighbours_Å": {"Pa–O": 2.05, "Rb–O": 2.75, "Cs–O": 3.01}, "neighbours": {"Cs": "6 O (4 at 3.01 and 2 at 3.04 Å)", "Rb": "5 O (2 at 2.75, 1 at 2.81 and 2 at 3.10 Å)", "Pa": "6 O (2 at 2.05 and 4 at 2.32 Å, the nearest two 180° apart) [PaO₆ octahedron, uneven bonds, angles 75 to 105°]", "O1": "2 Pa at 2.32 Å (105° apart), 3 Rb (1 at 2.81 and 2 at 3.10 Å) and 1 Cs at 3.04 Å", "O2": "1 Pa at 2.05 Å, 2 Rb at 2.75 Å and 2 Cs at 3.01 Å"}, "shortest_distances_of_other_pairs_Å": {"Cs–Cs": 3.67, "Rb–Rb": 3.67, "Pa–Pa": 3.67, "Cs–Rb": 3.84, "Rb–Pa": 3.86}, "lowest_mixture_of_other_formulas": [{"formula": "Rb3PaO4", "space_group": "P2/c", "share_of_atoms": 0.6, "formation_energy_eV_per_atom": -2.624, "structure_is_by_analogy": true}, {"formula": "Cs5PaO5", "space_group": "C2/c", "share_of_atoms": 0.275, "formation_energy_eV_per_atom": -2.201, "structure_is_by_analogy": true}, {"formula": "RbPaO3", "space_group": "Pm-3m", "share_of_atoms": 0.125, "formation_energy_eV_per_atom": -3.357, "structure_is_from": "the Materials Project"}], "energy_above_that_mixture_meV_per_atom": 3}, "notes_on_the_results": {"notes": ["Through its 6 O, Pa shares edges with 2 Pa. That count leaves out Cs and Rb.", "The relaxed crystal is itself among the listed phases, one from Alexandria.", "No moments survive from a start with parallel spins.", "The band gap is indirect, from the zone-boundary point k = (1, 0, 0) to Γ. The least direct gap lies at Γ. Here k is in the reciprocal axes of the conventional cell."]}, "run_times": {"relaxation_and_ground_state": ["The learned potential PET-MAD, first guess at the structure, which DFT may not use (8 atoms): 13 s on 4 vCPUs (AMD EPYC).", "r²SCAN single point, 3 runs (8 atoms): from 8 s (60 k-points, spin-polarised) to 17 s (240 k-points) on 4 vCPUs (Intel Xeon), summing to 34 s.", "r²SCAN relaxation (8 atoms, 60 k-points, 7 steps): 19 s on 4 vCPUs (Intel Xeon).", "r²SCAN single point with band energies, 2 runs (8 atoms, 60 k-points): 12 s (bands at 11 k-points) and 15 s (bands at 112 k-points) on 4 vCPUs (Intel Xeon).", "r²SCAN+SOC single point with band energies (8 atoms, 36 k-points, bands at 10 k-points): 19 s on 4 vCPUs (Intel Xeon).", "r²SCAN+SOC single point with band energies (8 atoms, 36 k-points, with a search for the band edges over many further k-points): 10 s on 16 vCPUs (Intel Xeon).", "Together these used 10 vCPU-minutes."]}}